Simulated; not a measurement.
{"material": "Ga(010) on Hf-ended HfB₂(0001) (aluminium diboride structure)", "family": "metal films on borides", "design": {"metal": "Ga(010)", "substrate": "HfB2(0001):Hf"}, "interface": "Ga(010) on Hf-ended HfB₂(0001) (aluminium diboride structure)", "metal_structure": "α-gallium", "model": "A clean film on a clean face, at 0 K. It is strained to a common cell with at least six of its atoms to a layer, and never to a smaller one or a multiple of that, even where the two lattices match, so it usually meets the face at many different sites. The work of adhesion is the work to part them, or twice the metal's surface energy if that is less. The contact angle follows from it by the Young–Dupré equation.", "method": "r²SCAN+rVV10 with PAW at 450 eV, in the DFT code. The learned potential PET-MAD searched for the face's reconstruction and the film's placing, and DFT relaxed the lowest that it found, with the ceramic's lower half held and the film's outer layers rigid. There is no dipole correction. Each material's crystal and surface energy, and an insulator's band edges, were calculated once beforehand, and aren't among this design's timed runs.", "check_against_measurements": {"summary": "The work of adhesion was compared with published wetting, mostly read at second hand (Samsonov 1973, Passerone 2006 and 2007, and others). Nearly all is of liquid drops, whose works were divided by 0.78, the median ratio of the liquids' measured tensions to the calculated surface energies. On 18 pairs, changes were 1.21 J/m² off, against 1.36 for predicting none. All 18 were calculated to wet fully, though 13 were measured at over 90°, perhaps on oxidised faces. Each value is then twice the metal's surface energy, whatever the substrate. With one disputed pair, Cu on TiB₂, the method is no better than predicting no change. The height is unchecked. Those pairs are all on TiB₂, ZrB₂ and HfB₂, so the other borides are unchecked, as are films of Sb, Bi and compounds.", "properties": {"work of adhesion": {"bar": "missed, with an error in a change of 1.21 J/m² where at most 0.45 was allowed, and 55% of signs right where 80% were needed", "least_change_taken_as_resolved": "1.3 J/m²"}}}, "caution": "Some of these results are doubtful; see the notes after them.", "work_of_adhesion_J_per_m2": 2.64, "work_to_part_J_per_m2": 3.44, "work_to_part_before_sides_relax_J_per_m2": 3.93, "work_to_part_by_PET_MAD_J_per_m2": 3.7, "given_back_as_sides_relax_J_per_m2": {"film": 0.47, "ceramic": 0.02}, "contact_angle_degrees": 0, "metal_surface_energy_J_per_m2": 1.32, "ceramic_surface_energy_mean_of_both_faces_J_per_m2": 4.41, "first_layer_above_highest_ceramic_atom_angstrom": 2.19, "first_layer_to_nearest_ceramic_atom": {"Ga–Hf": {"least_angstrom": 2.74, "mean_angstrom": 2.82, "film_atoms": 10, "film_atoms_near_the_least": 10, "near_means_within_angstrom": 0.35}, "Ga–B": {"least_angstrom": 3.89, "mean_angstrom": 3.95, "film_atoms": 10, "film_atoms_near_the_least": 10, "near_means_within_angstrom": 0.35}}, "in_the_top_angstrom_of_a_cell_of_the_bare_face": "1 Hf", "area_angstrom2": 102.0, "film_principal_strains": [0.0289, -0.0105], "angle_as_laid_between_film_shortest_in_plane_bond_and_face_shortest_repeat_degrees": 12.0, "k_mesh": [4, 2, 1], "crystals": ["Ga is indexed in Cmce, with a = 4.461 Å, b = 7.564 Å, c = 4.491 Å, as DFT relaxed it."], "structure_relaxed_by_PET_MAD": {"cell_angstrom": [[6.265, 0.0, 0.0], [-3.132, 16.276, 0.0], [0.0, 0.0, 31.096]], "elements": ["Hf", "Hf", "Hf", "Hf", "Hf", "Hf", "Hf", "Hf", "Hf", "Hf", "Hf", "Hf", "B", "B", "B", "B", "B", "B", "B", "B", "B", "B", "B", "B", "B", "B", "B", "B", "B", "B", "B", "B", "B", "B", "B", "B", "Hf", "Hf", "Hf", "Hf", "Hf", "Hf", "Hf", "Hf", "Hf", "Hf", "Hf", "Hf", "B", "B", "B", "B", "B", "B", "B", "B", "B", "B", "B", "B", "B", "B", "B", "B", "B", "B", "B", "B", "B", "B", "B", "B", "Hf", "Hf", "Hf", "Hf", "Hf", "Hf", "Hf", "Hf", "Hf", "Hf", "Hf", "Hf", "B", "B", "B", "B", "B", "B", "B", "B", "B", "B", "B", "B", "B", "B", "B", "B", "B", "B", "B", "B", "B", "B", "B", "B", "Ga", "Ga", "Ga", "Ga", "Ga", "Ga", "Ga", "Ga", "Ga", "Ga", "Ga", "Ga", "Ga", "Ga", "Ga", "Ga", "Ga", "Ga", "Ga", "Ga", "Ga", "Ga", "Ga", "Ga", "Ga", "Ga", "Ga", "Ga", "Ga", "Ga", "Ga", "Ga", "Ga", "Ga", "Ga", "Ga", "Ga", "Ga", "Ga", "Ga", "Ga", "Ga", "Ga", "Ga", "Ga", "Ga", "Ga", "Ga", "Ga", "Ga", "Ga", "Ga", "Ga", "Ga", "Ga", "Ga", "Ga", "Ga", "Ga", "Ga"], "positions_angstrom": [[-1.564, 13.556, 13.979], [-1.563, 8.158, 14.009], [0.003, 10.856, 14.054], [1.564, 13.552, 14.01], [-0.0, 5.436, 14.124], [1.566, 8.152, 13.979], [3.134, 10.856, 14.057], [-0.0, -0.008, 14.099], [1.568, 2.717, 14.089], [3.137, 5.442, 14.1], [3.137, -0.002, 14.122], [4.7, 2.717, 14.011], [-1.566, 11.745, 12.345], [4.701, 6.329, 12.371], [-0.003, 9.054, 12.343], [1.567, 11.755, 12.338], [0.007, 3.627, 12.387], [1.566, 6.328, 12.374], [3.135, 9.054, 12.343], [3.132, 14.475, 12.348], [1.568, 0.902, 12.384], [3.127, 3.627, 12.386], [0.002, 14.478, 12.35], [4.699, 0.896, 12.376], [0.003, 12.653, 12.344], [-0.001, 7.229, 12.35], [1.567, 9.962, 12.345], [3.129, 12.653, 12.344], [1.566, 4.529, 12.385], [3.133, 7.232, 12.348], [-1.566, 9.952, 12.338], [-1.565, 15.378, 12.374], [3.126, 1.804, 12.387], [4.7, 4.535, 12.376], [1.565, 15.377, 12.372], [0.006, 1.803, 12.386], [-1.566, 13.569, 10.622], [-1.566, 8.137, 10.616], [-0.001, 10.853, 10.616], [1.566, 13.569, 10.616], [0.0, 5.425, 10.634], [1.565, 8.137, 10.622], [3.132, 10.853, 10.616], [0.001, 0.006, 10.633], [1.566, 2.715, 10.644], [3.131, 5.424, 10.633], [3.131, 0.006, 10.634], [4.698, 2.715, 10.642], [-1.566, 11.755, 8.891], [4.698, 6.33, 8.891], [-0.0, 9.042, 8.891], [1.566, 11.755, 8.891], [-0.0, 3.617, 8.891], [1.566, 6.33, 8.891], [3.132, 9.042, 8.891], [3.132, 14.468, 8.891], [1.566, 0.904, 8.891], [3.132, 3.617, 8.891], [-0.0, 14.468, 8.891], [4.698, 0.904, 8.891], [0.0, 12.659, 8.891], [0.0, 7.234, 8.891], [1.566, 9.947, 8.891], [3.132, 12.659, 8.891], [1.566, 4.521, 8.891], [3.132, 7.234, 8.891], [-1.566, 9.947, 8.891], [-1.566, 15.372, 8.891], [3.132, 1.808, 8.891], [4.698, 4.521, 8.891], [1.566, 15.372, 8.891], [0.0, 1.808, 8.891], [-1.566, 13.563, 7.114], [-1.566, 8.138, 7.114], [-0.0, 10.851, 7.114], [1.566, 13.563, 7.114], [-0.0, 5.425, 7.114], [1.566, 8.138, 7.114], [3.132, 10.851, 7.114], [0.0, 0.0, 7.114], [1.566, 2.713, 7.114], [3.132, 5.425, 7.114], [3.132, -0.0, 7.114], [4.698, 2.713, 7.114], [-1.566, 11.755, 5.5], [4.699, 6.33, 5.5], [0.001, 9.043, 5.5], [1.567, 11.755, 5.5], [0.001, 3.617, 5.5], [1.567, 6.33, 5.5], [3.133, 9.043, 5.5], [3.133, 14.468, 5.5], [1.567, 0.905, 5.5], [3.133, 3.617, 5.5], [0.001, 14.468, 5.5], [4.699, 0.905, 5.5], [-0.001, 12.659, 5.5], [-0.001, 7.233, 5.5], [1.566, 9.946, 5.5], [3.132, 12.659, 5.5], [1.566, 4.521, 5.5], [3.132, 7.233, 5.5], [-1.567, 9.946, 5.5], [-1.567, 15.371, 5.5], [3.132, 1.808, 5.5], [4.698, 4.521, 5.5], [1.566, 15.371, 5.5], [-0.001, 1.808, 5.5], [3.048, 7.587, 16.25], [4.804, 20.836, 16.438], [3.23, 14.126, 16.255], [7.842, 11.776, 16.318], [1.677, 17.566, 16.389], [4.692, 9.941, 16.321], [6.337, 7.545, 16.258], [4.6, 17.135, 16.441], [6.187, 14.154, 16.262], [1.448, 20.416, 16.394], [3.44, 5.87, 17.998], [3.348, 19.125, 17.944], [3.509, 12.207, 17.962], [6.544, 9.482, 18.001], [6.416, 16.001, 17.972], [2.777, 9.475, 17.971], [2.992, 21.978, 17.976], [2.827, 15.845, 18.0], [6.008, 12.216, 18.011], [6.044, 18.856, 17.951], [3.415, 9.499, 20.389], [6.547, 6.244, 20.389], [3.415, 16.01, 20.389], [6.547, 12.755, 20.389], [6.547, 19.265, 20.389], [6.014, 8.946, 20.389], [6.014, 21.967, 20.389], [6.014, 15.456, 20.389], [2.882, 12.201, 20.389], [2.882, 18.712, 20.389], [8.113, 7.872, 21.814], [1.849, 20.893, 21.814], [1.849, 14.382, 21.814], [4.981, 11.127, 21.814], [4.981, 17.637, 21.814], [4.448, 7.318, 21.814], [4.448, 20.339, 21.814], [4.448, 13.829, 21.814], [7.581, 10.574, 21.814], [1.316, 17.084, 21.814], [4.981, 7.872, 24.171], [4.981, 20.893, 24.171], [4.981, 14.382, 24.171], [8.113, 11.127, 24.171], [1.849, 17.637, 24.171], [4.448, 10.573, 24.171], [7.581, 7.318, 24.171], [4.448, 17.084, 24.171], [7.581, 13.829, 24.171], [1.316, 20.339, 24.171], [3.415, 6.244, 25.596], [3.415, 19.265, 25.596], [3.415, 12.755, 25.596], [6.547, 9.499, 25.596], [6.547, 16.01, 25.596], [2.882, 8.946, 25.596], [2.882, 21.967, 25.596], [2.882, 15.456, 25.596], [6.015, 12.201, 25.596], [6.015, 18.712, 25.596]]}, "structure_relaxed_by_DFT": {"cell_angstrom": [[6.265, 0.0, 0.0], [-3.132, 16.276, 0.0], [0.0, 0.0, 31.096]], "elements": ["Hf", "Hf", "Hf", "Hf", "Hf", "Hf", "Hf", "Hf", "Hf", "Hf", "Hf", "Hf", "B", "B", "B", "B", "B", "B", "B", "B", "B", "B", "B", "B", "B", "B", "B", "B", "B", "B", "B", "B", "B", "B", "B", "B", "Hf", "Hf", "Hf", "Hf", "Hf", "Hf", "Hf", "Hf", "Hf", "Hf", "Hf", "Hf", "B", "B", "B", "B", "B", "B", "B", "B", "B", "B", "B", "B", "B", "B", "B", "B", "B", "B", "B", "B", "B", "B", "B", "B", "Hf", "Hf", "Hf", "Hf", "Hf", "Hf", "Hf", "Hf", "Hf", "Hf", "Hf", "Hf", "B", "B", "B", "B", "B", "B", "B", "B", "B", "B", "B", "B", "B", "B", "B", "B", "B", "B", "B", "B", "B", "B", "B", "B", "Ga", "Ga", "Ga", "Ga", "Ga", "Ga", "Ga", "Ga", "Ga", "Ga", "Ga", "Ga", "Ga", "Ga", "Ga", "Ga", "Ga", "Ga", "Ga", "Ga", "Ga", "Ga", "Ga", "Ga", "Ga", "Ga", "Ga", "Ga", "Ga", "Ga", "Ga", "Ga", "Ga", "Ga", "Ga", "Ga", "Ga", "Ga", "Ga", "Ga", "Ga", "Ga", "Ga", "Ga", "Ga", "Ga", "Ga", "Ga", "Ga", "Ga", "Ga", "Ga", "Ga", "Ga", "Ga", "Ga", "Ga", "Ga", "Ga", "Ga"], "positions_angstrom": [[-1.562, 13.548, 13.998], [-1.567, 8.16, 13.998], [0.001, 10.85, 14.032], [1.568, 13.54, 14.0], [-0.005, 5.44, 14.112], [1.563, 8.152, 14.001], [3.133, 10.85, 14.047], [-0.001, -0.027, 14.094], [1.567, 2.713, 14.119], [3.134, 5.451, 14.094], [3.137, -0.017, 14.114], [4.698, 2.712, 14.013], [-1.566, 11.744, 12.353], [4.699, 6.329, 12.389], [0.0, 9.047, 12.348], [1.568, 11.751, 12.346], [0.007, 3.622, 12.407], [1.564, 6.331, 12.391], [3.131, 9.048, 12.35], [3.136, 14.464, 12.361], [1.567, 0.899, 12.404], [3.125, 3.623, 12.404], [-0.0, 14.468, 12.362], [4.698, 0.894, 12.389], [0.001, 12.654, 12.348], [0.001, 7.233, 12.362], [1.567, 9.955, 12.353], [3.134, 12.652, 12.35], [1.565, 4.525, 12.404], [3.129, 7.236, 12.361], [-1.567, 9.949, 12.346], [-1.564, 15.37, 12.391], [3.125, 1.802, 12.407], [4.699, 4.53, 12.389], [1.566, 15.371, 12.39], [0.008, 1.801, 12.404], [-1.566, 13.567, 10.635], [-1.566, 8.136, 10.638], [0.0, 10.85, 10.628], [1.567, 13.566, 10.637], [-0.0, 5.421, 10.651], [1.566, 8.134, 10.635], [3.132, 10.85, 10.629], [0.001, 0.004, 10.651], [1.566, 2.712, 10.659], [3.132, 5.421, 10.651], [3.133, 0.004, 10.651], [4.699, 2.712, 10.657], [-1.566, 11.755, 8.891], [4.698, 6.33, 8.891], [0.0, 9.042, 8.891], [1.566, 11.755, 8.891], [0.0, 3.617, 8.891], [1.566, 6.33, 8.891], [3.132, 9.042, 8.891], [3.132, 14.468, 8.891], [1.566, 0.904, 8.891], [3.132, 3.617, 8.891], [0.0, 14.468, 8.891], [4.698, 0.904, 8.891], [0.0, 12.659, 8.891], [0.0, 7.234, 8.891], [1.566, 9.947, 8.891], [3.132, 12.659, 8.891], [1.566, 4.521, 8.891], [3.132, 7.234, 8.891], [-1.566, 9.947, 8.891], [-1.566, 15.372, 8.891], [3.132, 1.808, 8.891], [4.698, 4.521, 8.891], [1.566, 15.372, 8.891], [0.0, 1.808, 8.891], [-1.566, 13.563, 7.114], [-1.566, 8.138, 7.114], [0.0, 10.851, 7.114], [1.566, 13.563, 7.114], [0.0, 5.425, 7.114], [1.566, 8.138, 7.114], [3.132, 10.851, 7.114], [0.0, 0.0, 7.114], [1.566, 2.713, 7.114], [3.132, 5.425, 7.114], [3.132, 0.0, 7.114], [4.698, 2.713, 7.114], [-1.566, 11.755, 5.5], [4.699, 6.33, 5.5], [0.001, 9.043, 5.5], [1.567, 11.755, 5.5], [0.001, 3.617, 5.5], [1.567, 6.33, 5.5], [3.133, 9.043, 5.5], [3.133, 14.468, 5.5], [1.567, 0.905, 5.5], [3.133, 3.617, 5.5], [0.001, 14.468, 5.5], [4.699, 0.905, 5.5], [-0.001, 12.659, 5.5], [-0.001, 7.233, 5.5], [1.566, 9.946, 5.5], [3.132, 12.659, 5.5], [1.566, 4.521, 5.5], [3.132, 7.233, 5.5], [-1.567, 9.946, 5.5], [-1.567, 15.371, 5.5], [3.132, 1.808, 5.5], [4.698, 4.521, 5.5], [1.566, 15.371, 5.5], [-0.001, 1.808, 5.5], [3.143, 7.544, 16.245], [4.776, 20.923, 16.409], [3.138, 14.157, 16.244], [7.81, 11.717, 16.292], [1.681, 17.572, 16.355], [4.735, 9.984, 16.288], [6.254, 7.485, 16.253], [4.624, 17.065, 16.41], [6.264, 14.209, 16.253], [1.46, 20.402, 16.353], [3.456, 5.833, 18.011], [3.365, 19.131, 17.929], [3.476, 12.216, 17.93], [6.559, 9.432, 17.973], [6.455, 16.013, 17.995], [2.814, 9.482, 17.933], [2.946, 21.964, 18.0], [2.82, 15.867, 18.014], [5.993, 12.264, 17.982], [6.046, 18.85, 17.93], [3.413, 9.5, 20.388], [6.545, 6.244, 20.388], [3.413, 16.01, 20.388], [6.545, 12.755, 20.388], [6.545, 19.265, 20.388], [6.013, 8.946, 20.388], [6.013, 21.967, 20.388], [6.013, 15.457, 20.388], [2.88, 12.201, 20.388], [2.88, 18.712, 20.388], [8.111, 7.872, 21.813], [1.847, 20.893, 21.813], [1.847, 14.382, 21.813], [4.979, 11.127, 21.813], [4.979, 17.638, 21.813], [4.447, 7.318, 21.813], [4.447, 20.339, 21.813], [4.447, 13.829, 21.813], [7.579, 10.574, 21.813], [1.314, 17.084, 21.813], [4.979, 7.872, 24.17], [4.979, 20.893, 24.17], [4.979, 14.382, 24.17], [8.111, 11.127, 24.17], [1.847, 17.638, 24.17], [4.447, 10.574, 24.17], [7.579, 7.318, 24.17], [4.447, 17.084, 24.17], [7.579, 13.829, 24.17], [1.314, 20.339, 24.17], [3.413, 6.244, 25.595], [3.413, 19.265, 25.595], [3.413, 12.755, 25.595], [6.545, 9.5, 25.595], [6.545, 16.01, 25.595], [2.88, 8.946, 25.595], [2.88, 21.967, 25.595], [2.88, 15.457, 25.595], [6.013, 12.201, 25.595], [6.013, 18.712, 25.595]]}, "work_of_adhesion_is_capped": "The calculated work to part is larger than the metal's own work of cohesion, so the work of adhesion is the latter. The work to part is the interface's, and a margin of under about 0.1 J/m² doesn't settle which would break first.", "notes_on_the_results": {"warnings": ["The first layer's atoms have moved sideways against one another by 0.9 Å in rms, so that layer has turned or rearranged under the rest of the film, and the results are for that structure. In PET-MAD this placing takes 3.70 J/m² to part, against a median of 3.64 for all 16.", "Ga(010) is a costly face of α-Ga (1.32 J/m², against 0.75 for (100) by the same method), so it overstates how strongly gallium can hold."]}, "run_times": ["search of a film's placings with PET-MAD (168 atoms): 204 s on 16 vCPUs (AMD EPYC).", "r²SCAN+rVV10 relaxation of a slab, 6 runs (60 to 168 atoms): 58 to 1,160 s each on 16 vCPUs (AMD EPYC, Intel Xeon)."]}